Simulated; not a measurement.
{"formula": "CsGa(SeO4)2", "space_group": "P-3", "property": "spin–orbit splittings at the band edges", "method": {"name": "r²SCAN with spin–orbit coupling", "program": "dft", "known_error": "In our tests on 11 semiconductors with no atom heavier than tellurium, r²SCAN's split-off energies were typically 5% under the measured ones (in Carrier and Wei, arXiv:cond-mat/0403409), while its gaps are usually too narrow, and its spin splittings have had only one test against measurement (Sakano et al., arXiv:1205.3005)."}, "notes": ["The bands, and so the gap, were made self-consistent with spin–orbit coupling, with no atom moved.", "The crystal has an inversion, which with time reversal keeps every level twofold, so no band's spins are split.", "The remaining notes are on the crystal's structure and ground state.", "The gap in r²SCAN is typically 20 to 30% too narrow, by our tests."], "structure": {"cell": {"a": 4.98, "c": 9.105}, "sites": [["Cs", "1a", 0, 0, 0], ["Ga", "1b", 0, 0, 0.5], ["Se", "2d", "1/3", "2/3", 0.3141], ["O", "2d", "1/3", "2/3", 0.1364], ["O", "6g", 0.0377, 0.3344, 0.3716]], "relaxed_in": "r²SCAN", "starting_structure": "a calculated one, made by putting other elements into a structure from the Materials Project or the Crystallography Open Database and relaxing it with the learned potential PET-OMat"}, "values": {"r²SCAN_gap_without_the_coupling_eV": 4.04, "r²SCAN_gap_with_the_coupling_eV": 4.02, "valence_top_at": "A", "conduction_bottom_at": "Γ", "valence_spin_splitting_meV": 0, "valence_spin_splitting_coefficient_α_eV_Å": 0, "conduction_spin_splitting_meV": 0, "conduction_spin_splitting_coefficient_α_eV_Å": 0}, "ground_state": {"method": "r²SCAN", "program": "dft", "energy_above_hull_meV_per_atom": 0, "magnetic_order": "none"}, "notes_on_the_results": {"notes": ["Without the coupling, neither edge is a threefold level that lies clear of the other bands, so no split-off energy is given."]}, "run_times": {"this_property": ["r²SCAN+SOC single point with band energies (12 atoms, 75 k-points, with a search for the band edges over many further k-points): 5 s on 16 vCPUs (AMD EPYC)."]}}